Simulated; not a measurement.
{"formula": "CsRe3O6F10", "space_group": "P-1", "property": "band gap under pressure", "method": {"name": "r²SCAN, from cells of slightly less and more volume with the shape and atoms relaxed, at 0 K", "program": "dft", "known_error": "In our tests of r²SCAN on nine mostly stiff crystals without moments, the gap's dE/d ln V was on average 1.0 eV from the measured one and its dE/dP 7 meV per GPa, though a soft crystal's error per GPa can be many times that."}, "notes": ["The slopes leave out spin–orbit coupling, which can change them.", "The remaining notes are on the crystal's structure and ground state.", "The gap of a halide in r²SCAN is typically 25 to 35% too narrow, by our tests.", "With spin–orbit coupling a gap in r²SCAN is usually too narrow, so it needn't be nearer the real one than the gap without."], "caution": "Some of these results are doubtful; see the notes after them.", "structure": {"cell": {"a": 7.232, "b": 9.898, "c": 10.39, "alpha": 114.92, "beta": 90.87, "gamma": 93.17}, "sites": [["Cs", "2i", 0.1884, 0.2106, 0.1201], ["Re", "2i", 0.2389, 0.4777, 0.6703], ["Re", "2i", 0.2605, 0.7216, 0.1175], ["Re", "2i", 0.2821, 0.8699, 0.6384], ["O", "2i", 0.2255, 0.4113, 0.4924], ["O", "2i", 0.2664, 0.8322, 0.2919], ["O", "2i", 0.2955, 0.3294, 0.6969], ["O", "2i", 0.3133, 0.5544, 0.1108], ["O", "2i", 0.355, 0.0186, 0.6111], ["O", "2i", 0.3843, 0.7276, 0.5108], ["F", "2i", -0.006, 0.3265, 0.9093], ["F", "2i", 0.013, 0.5348, 0.3023], ["F", "2i", 0.0517, 0.8301, 0.5449], ["F", "2i", 0.1358, 0.9668, 0.8023], ["F", "2i", 0.1693, 0.6865, 0.6914], ["F", "2i", 0.1957, 0.8701, 0.0525], ["F", "2i", 0.239, 0.6017, 0.8871], ["F", "2i", 0.4582, 0.8912, 0.7804], ["F", "2i", 0.4739, 0.5722, 0.6994], ["F", "2i", 0.5023, 0.2284, 0.9226]], "relaxed_in": "r²SCAN", "starting_structure": "a measured one from the Crystallography Open Database"}, "values": {"gap_slope_with_pressure_meV_per_GPa": -72.2, "gap_slope_with_log_volume_eV": 0.71, "least_direct_gap_slope_with_log_volume_eV": 0.62, "hydrostatic_bulk_modulus_GPa": 9.8}, "ground_state": {"method": "r²SCAN", "program": "dft", "energy_above_hull_meV_per_atom": 0, "band_gap_eV": 3.73, "band_gap_with_spin_orbit_eV": 3.62, "magnetic_order": "none"}, "notes_on_the_results": {"notes": ["With 2% less and more volume (steps of 0.02 in ln V), and the shape and atoms relaxed, the pressure changes by +0.21 and −0.18 GPa, which is a bulk modulus of 9.8 GPa. Each 1% of volume changes a by 0.42%, b by 0.38% and c by 0.32%, and the angles too.", "The r²SCAN gap changes by −15 meV when squeezed and by +14 meV when stretched, so dE/d ln V is 0.71 eV and dE/dP is −72.2 meV per GPa.", "The least direct gap changes by −12 meV when squeezed and by +13 meV when stretched, so its dE/d ln V is 0.62 eV and its dE/dP is −63.4 meV per GPa.", "A slope of under 1 eV in the volume is within the method's error, so even its sign is unsure.", "The remaining notes are on the crystal's structure and ground state.", "The ground state's band edges weren't searched for again with spin–orbit coupling, so its gap with that may be too wide."]}, "run_times": {"this_property": ["r²SCAN relaxation in a fixed cell, 11 runs (40 atoms, 60 k-points): from 43 s (1 step) to 4.3 min (7 steps) on 16 vCPUs, summing to 22 min.", "r²SCAN single point with band energies, 3 runs (40 atoms, 24 k-points): from 39 s to 57 s (both of those: bands at 65 k-points) on 16 vCPUs (Intel Xeon), summing to 2.3 min.", "Together these used 6.5 vCPU-hours."]}}